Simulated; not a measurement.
{"material": "amorphous Al₅₄Zr₂₄Sc₂₂ oxynitride with 23% N", "family": "amorphous high-κ oxides", "design": {"base": "Al", "second": "Sc", "second_percent": 22, "third": "Zr", "third_percent": 24, "fourth": null, "fourth_percent": 0, "nitrogen": 23}, "nominal_atomic_percent": {"Al": 22.01, "N": 13.62, "O": 45.61, "Sc": 8.97, "Zr": 9.78}, "method": "The learned potential PET-MAD-S 1.6 cooled 6 melts of about 102 atoms (starting temperature 3500 to 4200 K) at 78 to 93 K/ps, with its pressure corrected to DFT's, to 45% of their starting temperature, and then to 300 K in a few ps. r²SCAN+rVV10 then relaxed each glass's atoms and volume at 0 K. Springs kept the hot anions from pairing. So fast a quench leaves more disorder than a real glass has, and the composition may really crystallise or unmix. VASP then calculated the cells in r²SCAN+rVV10 at one k-point, without spin. A cell counts as relaxed if no force is over 0.15 eV/Å. A learned potential proposes how the ions follow a strain or a field, and directions in which it slides are pinned. That can leave one cell's modulus a fifth too high. The moduli are Voigt's averages, an upper bound. Neighbours are counted within 1.32 times the cation's usual distance to its three nearest anions, and their means are over the cations. The mean bond length averages each kind of bond's median. The formation energy is from the elements' crystals and molecules, whose runs had their own cutoff and k-meshes, with no correction. The electrons' responses are plain r²SCAN's. The spectrum is of independent electrons on a finer mesh, with the empty bands raised by HSE06's shift. Tauc's line is fitted where α is 30,000 to 200,000 per cm, and no gap is given where it ends well below the cells' lowest transitions. The index is at 633 nm, from ε∞ in a finite field, with that spectrum's dispersion.", "check_against_measurements": {"summary": "Against measurements on dense films and bulk glasses of oxides and oxynitrides, this method's mean error, and its root-mean-square error in a change, were: density 1% low and 5% (45 cases); Young's modulus 18% low and 21% (29 cases); index 1% high and 3% (34 cases); dielectric constant κ 3% low and 37% (76 cases); Tauc gap 13% low and 23% (31 cases, and 1 with no value). Over amorphous materials of all sorts, they were 1% high and 2% for 50 bond lengths, and 1% high and 13% for 53 coordination numbers. No formation energy or thermal conductivity was compared.", "properties": {"density": {"bar": "met", "least_change_taken_as_resolved": "12%"}, "Young's modulus": {"bar": "missed, with an error in a change of 21% (23% among films), against a bar of 11% and 64% for predicting no change", "least_change_taken_as_resolved": "26%"}, "refractive index": {"bar": "missed, with an error in a change of 4.1% among films, against a bar of 3.5% and 19% for predicting no change", "least_change_taken_as_resolved": "7%"}, "dielectric constant κ": {"bar": "missed, with an error in a change of 37% (45% among films), against a bar of 15% and 90% for predicting no change", "least_change_taken_as_resolved": "57%"}, "Tauc gap": {"bar": "missed, with an error in a change of 23%, against a bar of 9% and 39% for predicting no change", "least_change_taken_as_resolved": "26%"}, "mean bond length": {"bar": "missed, with an error in a change of 2.7% among films, against a bar of 2% and 22% for predicting no change", "least_change_taken_as_resolved": "4%"}, "mean coordination number": {"bar": "missed, with an error in a change of 13% (15% among films), against a bar of 10% and 69% for predicting no change", "least_change_taken_as_resolved": "17%"}}}, "density_g_per_cm3": {"mean": 4.0, "standard_error": 0.05, "cells": 6}, "youngs_modulus_gpa": {"mean": 152.387, "standard_error": 8.717, "cells": 6}, "refractive_index": {"mean": 2.058, "standard_error": 0.018, "cells": 4}, "static_dielectric_constant": {"mean": 17.015, "standard_error": 0.736, "cells": 4}, "tauc_gap_ev": {"mean": 4.006, "standard_error": 0.073, "cells": 4}, "mean_coordination": {"mean": 5.132, "standard_error": 0.078, "cells": 6}, "mean_bond_length_angstrom": {"mean": 1.996, "standard_error": 0.008, "cells": 6}, "formation_energy_ev_per_atom": {"mean": -2.961, "standard_error": 0.006, "cells": 6}, "reuss_lower_bound_on_youngs_modulus_gpa": 136.051, "neighbours": {"Al": {"N": {"number": 1.207, "median_distance_angstrom": 1.867}, "O": {"number": 3.178, "median_distance_angstrom": 1.812}}, "N": {"Al": {"number": 1.94, "median_distance_angstrom": 1.867}, "Sc": {"number": 0.726, "median_distance_angstrom": 2.151}, "Zr": {"number": 1.381, "median_distance_angstrom": 2.164}}, "O": {"Al": {"number": 1.538, "median_distance_angstrom": 1.812}, "Sc": {"number": 0.91, "median_distance_angstrom": 2.114}, "Zr": {"number": 0.932, "median_distance_angstrom": 2.152}}, "Sc": {"N": {"number": 1.109, "median_distance_angstrom": 2.151}, "O": {"number": 4.618, "median_distance_angstrom": 2.114}}, "Zr": {"N": {"number": 1.933, "median_distance_angstrom": 2.164}, "O": {"number": 4.333, "median_distance_angstrom": 2.152}}}, "spectrum": {"note": "Near and below the gap it includes the defect states that so fast a quench leaves.", "photon_energy_ev": [3.0, 3.5, 4.0, 4.5, 5.0, 5.5, 6.0, 6.5, 7.0], "epsilon_2": [0.0, 0.0, 0.022, 0.19, 0.9, 1.521, 2.423, 3.27, 3.884]}, "notes_on_the_results": {"remarks": ["HSE06's highest filled and lowest empty levels at Γ, which may be a defect's, lie 4.10, 4.00, 3.98, 3.94 eV apart in the cells. It puts the six levels on each side of the gap 0.98 eV further apart, on average, than r²SCAN does.", "Tauc's line is fitted to the cells' mean r²SCAN spectrum of independent electrons, raised by that much, where α is 30,000 to 200,000 cm⁻¹. α first reaches 10,000 cm⁻¹ at 4.30 eV and 100,000 cm⁻¹ at 5.05 eV.", "The cells' own indices are 2.048, 2.032, 2.110, 2.039, and those cells' mean density is 3.962 g/cm³."]}, "run_times": ["melt and quench on the learned potential PET-MAD-S 1.6 (with VASP's single points, to correct its pressure), 6 runs (98 to 103 atoms): 2,835 to 4,000 s each on 4 vCPUs (Intel Xeon).", "r²SCAN+rVV10 relaxation in VASP, 6 runs (98 to 103 atoms): 400 to 2,243 s each on 16 vCPUs (AMD EPYC, Intel Xeon).", "r²SCAN response to a field in VASP, 4 runs (103 atoms): 1,353 to 2,244 s each on 16 vCPUs (AMD EPYC).", "r²SCAN+rVV10 force constants in VASP, 4 runs (103 atoms): 620 to 934 s each on 16 vCPUs (AMD EPYC, Intel Xeon).", "r²SCAN+rVV10 elastic constants in VASP, 6 runs (98 to 103 atoms): 667 to 1,349 s each on 16 vCPUs (AMD EPYC, Intel Xeon).", "HSE06 levels in VASP, 4 runs (103 atoms): 118 to 332 s each on 16 vCPUs (AMD EPYC, Intel Xeon).", "r²SCAN optical spectrum in VASP, 4 runs (103 atoms): 766 to 1,036 s each on 16 vCPUs (AMD EPYC)."]}